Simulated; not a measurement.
{"formula": "Ba2RhIrSi2", "space_group": "P-4m2", "property": "one free layer's structure and bands, and the energy to peel it off the crystal", "method": {"name": "r²SCAN+rVV10", "program": "dft", "known_error": "Layers with moments or a Hubbard U are all but untested against measurement, and in our tests of r²SCAN+rVV10 on others its exfoliation energies lay within the wide scatter of measurements for three crystals and 35% under the one measurement for a fourth, and of gapless layers only graphene has been compared, whose work function it put 0.3 eV too low."}, "notes": ["Those differ slightly, which adds to the error of any difference between the runs, and can by itself fail a check.", "The layer's values leave out spin–orbit coupling.", "The free layer keeps the order of spins that it has within the crystal, and no other was tried.", "r²SCAN can give a metal moments that the real one lacks, so the layer's may be false, and so may the bands that it has with them.", "The layer was relaxed with about 14 Å of vacuum between its images, keeping its symmetry, and wasn't tested for distortions or unstable vibrations. Its cell is converged to about 0.3% by its stress, with any steps made between relaxations in fixed cells.", "The space group and the ground state are the bulk crystal's, as are the sizes of the errors in the later notes, though their warnings about the method hold for the layer too."], "caution": "Some of these results are doubtful; see the notes after them.", "structure": {"free_layer": {"layer_group_in_its_standard_setting": "p-4m2", "cell": {"a": 4.105, "b": 4.105, "gamma": 90.0}, "columns": ["element", "x", "y", "height_Å"], "atoms": [["Ba", 0.5, 0.0, -2.835], ["Ba", 0.0, 0.5, 2.835], ["Rh", 0.0, 0.0, 0.0], ["Ir", 0.5, 0.5, 0.0], ["Si", 0.0, 0.5, -1.207], ["Si", 0.5, 0.0, 1.207]], "relaxed_in": "r²SCAN+rVV10"}, "bulk_crystal": {"cell": {"a": 4.105, "c": 9.814}, "sites": [["Ba", "2g", 0, 0.5, 0.2941], ["Rh", "1a", 0, 0, 0], ["Ir", "1b", 0.5, 0.5, 0], ["Si", "2g", 0, 0.5, 0.8779]], "relaxed_in": "r²SCAN+rVV10", "starting_structure": "a calculated one from the Open Quantum Materials Database"}}, "values": {"exfoliation_energy_meV_per_Å2": 39.9, "exfoliation_energy_meV_per_atom": 112, "layer_band_gap_eV": 0.0, "layer_states_at_fermi_level_per_eV_per_atom": 0.65, "layer_work_function_eV": 2.69, "layer_magnetic_order": "ferromagnetic", "layer_net_moment_μB_per_formula_unit": 0.95, "layer_thickness_between_outermost_nuclei_Å": 5.67, "layer_strain_when_freed_percent": 0.0, "layer_spacing_in_the_crystal_Å": 9.81, "shortest_contact_between_layers_Å": 4.98}, "ground_state": {"method": "r²SCAN+rVV10", "program": "dft", "energy_above_hull_meV_per_atom": 0, "magnetic_order": "ferromagnetic", "kind_of_order_is_decided_in_this_method": false}, "notes_on_the_results": {"notes": ["The shortest contact between the crystal's layers is Ba–Ba, which may be partly a chemical bond, unlike those in the van der Waals crystals of our tests.", "The remaining notes are on the crystal's structure and ground state.", "The magnetic order is undecided, since a rougher run with opposed spins, which are slight within the atomic spheres, ended near or below parallel spins and wasn't followed up. DFT often gives a metal weak moments that the real one lacks, so this one's may not be real.", "The moments vanish in a run with spin–orbit coupling, so the magnetic order that is given may exist only without it."]}, "run_times": {"this_property": ["r²SCAN+rVV10 single point, 2 runs (6 atoms, 1,372 k-points, spin-polarised): 25 to 63 s each on 16 vCPUs (AMD EPYC).", "r²SCAN+rVV10 single point, 4 runs (6 atoms, 196 k-points, spin-polarised, cell with vacuum): 1.7 to 3.6 min each on 4 vCPUs (AMD EPYC), summing to 10 min.", "r²SCAN+rVV10 relaxation in a fixed cell, 3 runs (6 atoms, 196 k-points, spin-polarised, cell with vacuum, 4 steps): 90 s to 2.5 min each on 16 vCPUs (AMD EPYC), summing to 5.6 min.", "r²SCAN+rVV10 single point with band energies, 2 runs (6 atoms, 196 k-points, bands at 96 k-points, spin-polarised, cell with vacuum): 46 to 91 s each on 16 vCPUs (AMD EPYC).", "Together these used 3.2 vCPU-hours."]}}